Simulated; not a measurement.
{"formula": "MnPdPt2", "space_group": "I4/mmm", "property": "magnetic ground state among collinear orders", "method": {"name": "r²SCAN", "program": "dft", "known_error": "On metals of V to Ni other than oxides and halides in our tests, it told rightly whether a magnet has a net moment or is an antiferromagnet in 82 of 96, made strong magnets' net moments 14% too large on average, and gave moments to 13 of 22 that have no magnetic order. Its competing phases and elements may have used any of our builds. Put on one zero, their energies agreed within 0.13 meV per atom in nine of ten, but about one magnetic run in fifty ended in another state."}, "notes": ["The moments are spins alone, and a site's is that within a sphere whose radius is about 0.4 of its atom's shortest bond.", "The values with spin–orbit coupling rest on a further run, with no atom moved and the spins started along c. All the others leave it out.", "Plain r²SCAN's moments in the antiferromagnetic metals that we tested were about right where the measured ones are large, but 1 to 2 μB too high where those are about 2 μB or less. Plain r²SCAN also gives moments, small or large, to many metals that have no magnetic order."], "caution": "Some of these results are doubtful; see the notes after them.", "values": {"magnetic_order": "antiferromagnetic", "kind_of_order_is_decided_in_this_method": true, "net_moment_μB_per_formula_unit": 0.0, "site_moments_μB": {"Mn": [4.07, -4.07], "Pd": [0.17, -0.17]}, "with_spin_orbit": {"sizes_of_spin_moments_μB": {"Mn": 4.06, "Pd": 0.18}}, "without_it_on_the_same_k_points": {"sizes_of_spin_moments_μB": {"Mn": 4.08, "Pd": 0.2}}, "list_of_orders": [{"order": "the ground state's order (spins opposed in none of the Mn–Mn pairs at 3.90 Å and all at 4.81 Å)", "energy_meV_per_magnetic_atom": -108}, {"order": "spins opposed in half of the Mn–Mn pairs at 3.90 Å and half at 4.81 Å", "energy_meV_per_magnetic_atom": -76}, {"order": "spins opposed in all of the Mn–Mn pairs at 3.90 Å and half at 4.81 Å", "energy_meV_per_magnetic_atom": -64}, {"order": "parallel spins", "energy_meV_per_magnetic_atom": 0}]}, "structure": {"cell": {"a": 3.895, "c": 7.882}, "sites": [["Mn", "2a", 0, 0, 0], ["Pd", "2b", 0, 0, 0.5], ["Pt", "4d", 0, 0.5, 0.25]], "relaxed_in": "r²SCAN", "starting_structure": "a calculated one from the Alexandria database"}, "ground_state": {"method": "r²SCAN", "program": "dft", "energy_above_hull_meV_per_atom": 33}, "notes_on_the_results": {"notes": ["By their coarse meshes of k-points, the list's energies can be several meV off.", "Another structure of this formula, one from Alexandria in space group P4/mmm, lies 33 meV per atom below the crystal.", "Spins are parallel out to 3.90 Å, and opposed in all of the Mn–Mn pairs at 4.81 Å and in none at 5.51 Å. The spins form alternating (001) layers, 3.9 Å apart.", "This is the lowest state found from four collinear starts. The list's distances and energies, per Mn, are from rougher runs with fewer k-points, on the structure relaxed from parallel spins. With the two compared states relaxed and with the full k-points, this state lies 103 meV per Mn below parallel spins."]}}